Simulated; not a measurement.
{"formula": "KMgInI4", "space_group": "P2_1/m", "property": "Bader charges", "method": {"name": "r²SCAN+rVV10, with Bader's analysis of the density", "program": "our DFT code", "known_error": "In our tests on over 100 crystals, our DFT code's and VASP's mean charges of an element differed by 0.01 e in the median, and by about 0.3 e at most, in perchlorates, where our DFT code's match a calculation with all the electrons."}, "notes": ["A Bader charge is not an oxidation state: in a salt it's usually smaller, and in an alloy it also counts how the atoms share the space.", "Our own script averages the atoms' charges, and gives any maximum of the density on a bond between two like atoms of a non-metal or metalloid to those atoms.", "The values leave out spin–orbit coupling.", "The remaining notes are on the crystal's structure and ground state.", "The gap of a halide in r²SCAN+rVV10 is typically 25 to 35% too narrow, by our tests."], "values": {"mean_charges_e": {"K": 0.85, "Mg": 1.65, "In": 0.66, "I": -0.79}, "mean_basin_volumes_Å3": {"K": 23.5, "Mg": 6.9, "In": 32.7, "I": 55.6}}, "structure": {"cell": {"a": 7.814, "b": 8.081, "c": 9.485, "beta": 107.59}, "sites": [["K", "2e", 0.2459, 0.25, 0.0617], ["Mg", "2e", 0.7733, 0.25, 0.6924], ["In", "2e", 0.2252, 0.25, 0.5537], ["I", "2e", 0.5732, 0.25, 0.8813], ["I", "2e", 0.5784, 0.25, 0.4029], ["I", "4f", -0.0089, 0.0073, 0.2432]], "relaxed_in": "r²SCAN+rVV10", "starting_structure": "a calculated one from the Alexandria database"}, "ground_state": {"method": "r²SCAN+rVV10", "program": "our DFT code", "energy_above_hull_meV_per_atom": 45, "magnetic_order": "none"}, "run_times": {"this_property": ["Our DFT code, r²SCAN+rVV10 single point with Bader charges (14 atoms, 72 k-points): 21 s on 16 vCPUs (Intel Xeon)."]}}